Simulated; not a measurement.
{"formula": "Ni4Pt3", "space_group": "R3", "property": "relaxed structure and formation energy", "method": {"name": "r²SCAN", "program": "dft", "known_error": "On magnetic metals in our tests, it missed measured formation enthalpies by 0.08 eV per atom and volumes by 2% on average. Its competing phases and elements may have used one too. Put on one zero, their energies agreed within 0.13 meV per atom in nine of ten, but about one magnetic run in fifty ended in another state."}, "notes": ["A learned potential took the relaxation's first steps, and DFT finished it. No distortion of lower symmetry was looked for, except any that an order of spins or orbitals brings, so the crystal may be unstable against one.", "The values with spin–orbit coupling rest on a further run, with no atom moved and the spins started along c. All the others leave it out.", "The hull is built from a list of measured and predicted phases of these elements, in the same method. Most of those were relaxed by a learned potential and then loosely by DFT, which in a few left the potential's cell as it was.", "In our tests the cohesive energies of 22 transition metals missed by 0.4 eV per atom on average, and a compound carries its elements' errors in proportion.", "The states at the Fermi level are averaged over about 0.1 eV.", "A label such as Ni1 counts that element's sites, in the structure's order.", "The formation energy is relative to ferromagnetic fcc Ni and fcc Pt.", "r²SCAN can give a metal moments that are too large, or that the real one lacks, and can choose the wrong order."], "structure": {"cell": {"a": 6.931, "c": 6.494}, "sites": [["Ni", "3a", 0, 0, 0], ["Ni", "9b", 0.0463, 0.2328, 0.6748], ["Pt", "9b", 0.1426, 0.7227, 0.0058]], "relaxed_in": "r²SCAN", "before_relaxation": {"source": "a calculated one from the Alexandria database", "space_group": "R3", "cell": {"a": 7.002, "c": 6.519}, "sites": [["Ni", "3a", 0, 0, 0], ["Ni", "9b", 0.0459, 0.2321, 0.6753], ["Pt", "9b", 0.1446, 0.7245, 0.0064]]}}, "values": {"formation_energy_eV_per_atom": -0.071, "energy_above_hull_meV_per_atom": 49, "cohesive_energy_eV_per_atom": 5.16, "band_gap_eV": 0.0, "states_at_fermi_level_per_eV_per_atom": 1.13, "unenhanced_sommerfeld_coefficient_mJ_per_K2_per_mol_of_atoms": 2.66, "density_g_per_cm3": 15.12, "volume_Å3_per_atom": 12.86, "magnetic_order": "ferromagnetic", "kind_of_order_is_decided_in_this_method": true, "net_moment_μB_per_formula_unit": 4.45, "formation_energy_with_spin_orbit_eV_per_atom": -0.067, "band_gap_with_spin_orbit_eV": 0.0, "states_at_fermi_level_with_spin_orbit_per_eV_per_atom": 1.16, "dimensions_of_bonding": 3, "is_polar": true, "nearest_neighbours_Å": {"Ni–Ni": 2.56, "Ni–Pt": 2.56}, "neighbours": {"Ni1": "6 Pt (3 at 2.56 and 3 at 2.69 Å) and 6 Ni (3 at 2.58 and 3 at 2.65 Å) [cuboctahedron]", "Ni2": "6 Ni at 2.56 to 2.67 Å and 6 Pt at 2.60 to 2.68 Å [cuboctahedron]", "Pt": "8 Ni at 2.56 to 2.69 Å and 4 Pt (2 at 2.63 and 2 at 2.69 Å) [cuboctahedron]"}, "lowest_mixture_of_other_formulas": [{"formula": "NiPt", "space_group": "P4/mmm", "share_of_atoms": 0.714, "formation_energy_eV_per_atom": -0.132, "structure_is_from": "the Materials Project"}, {"formula": "Ni3Pt", "space_group": "Pm-3m", "share_of_atoms": 0.286, "formation_energy_eV_per_atom": -0.09, "structure_is_from": "the Materials Project"}], "energy_above_that_mixture_meV_per_atom": 49}, "notes_on_the_results": {"notes": ["Another structure of this formula, one from Alexandria in space group Immm, lies 43 meV per atom below the crystal. That structure has a formation energy of −0.113 eV per atom and 12.8 Å³ per atom, and is listed with 7 atoms in its primitive cell. On its own mesh of k-points, that structure's gap is zero in r²SCAN."]}, "run_times": {"relaxation_and_ground_state": ["The learned potential PET-OMat, first guess at the structure, which DFT may not use (7 atoms): 7 s on 4 vCPUs (AMD EPYC).", "r²SCAN single point, 6 runs (7 atoms): from 10 s (325 k-points, light settings) to 27 s (432 k-points, spin-polarised, light settings) on 4 vCPUs (AMD EPYC), summing to 2.0 min.", "r²SCAN single point, 8 runs (spin-polarised): from 12 s (14 atoms, 175 k-points, light settings) to 1.9 min (28 atoms, 245 k-points) on 16 vCPUs (AMD EPYC), summing to 4.7 min.", "r²SCAN relaxation, 2 runs (spin-polarised, 6 steps): 30 s (7 atoms, 8×8×8 k-mesh) and 1.8 min (28 atoms, 128 k-points) on 16 vCPUs (AMD EPYC).", "r²SCAN single point, 3 runs (7 atoms, 325 k-points, spin-polarised, light settings): 72 s to 4.1 min each on 4 vCPUs (AMD EPYC), summing to 8.1 min.", "r²SCAN single point with band energies (7 atoms, 1,152 k-points, bands at 438 k-points, spin-polarised): 60 s on 16 vCPUs (AMD EPYC).", "r²SCAN single point with density of states (7 atoms, 250 k-points, 2,000-point k-mesh for the density of states, spin-polarised): 23 s on 16 vCPUs (AMD EPYC).", "r²SCAN+SOC single point with density of states (7 atoms, 250 k-points, 2,000-point k-mesh for the density of states): 5.1 min on 16 vCPUs (AMD EPYC).", "Together these used 4.3 vCPU-hours."]}}